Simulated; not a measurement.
{"material": "amorphous Al₅₃Si₄₇ oxide", "nominal_atomic_percent": {"Al": 19.38, "O": 63.44, "Si": 17.18}, "how_its_cells_were_made": "The learned potential PET-MAD-S 1.6 cooled 6 melts of about 101 atoms (starting temperature 3800 to 4300 K) at 85 to 94 K/ps, with its pressure corrected to DFT's, to 45% of their starting temperature, and then to 300 K in a few ps. VASP, in r²SCAN+rVV10 without spin, then relaxed each glass's atoms and volume at 0 K. Springs kept the hot anions from pairing. So fast a quench leaves more disorder than a real glass has, and the composition may really crystallise or unmix.", "cells": 6, "density": {"method": "The volume that VASP's r²SCAN+rVV10 gave after the learned potential's quench.", "known_error": "It was 4% from the measured density (root mean square) in 45 oxide glasses and dense films.", "g_per_cm3": 2.66}, "thermal_conductivity": {"method": "Calculated by the harmonic theory of Allen and Feldman, in r²SCAN+rVV10 without spin, by our plane-wave PAW DFT code. That relaxed each cell's atoms again at its volume, to 0.003 eV/Å, and found its force constants by perturbation theory, at 500 eV and Γ. They were interpolated to 4×4×4 wavevectors, with the long-ranged forces of the Born charges. A mode's diffusivity sums its couplings to the others by the heat flux, and we gave that sum's delta function a Gaussian's standard deviation of 1.5 to 1.6 meV, which is four spacings of the lower half of the modes. The modes have Bose–Einstein statistics, and the structure is frozen at every temperature. Anharmonicity, the long free paths of sound waves, any electrons' heat and a film's interfaces are left out.", "known_error": "It usually reads low, and it failed its check on films. For about 55 bulk oxide glasses at room temperature, it gave a median 0.8 of the measured value, and 0.65 to 1.1 for eight in ten. About a quarter of those were measured as diffusivities, which we multiplied by our own heat capacities. For 19 oxide and nitride films the median was 0.8 too, but that range was 0.5 to 1.6, and it predicted the changes between one laboratory's films no better than assuming none. In–Zn and In–Ga–Zn oxides read 0.45 to 0.75, and no oxide of Hf or Zr could be checked. Other temperatures are nearly unchecked, and the cold values can be much lower still, as Si₃N₄'s was at 100 K.", "numerical_tests": "In tests on three to fourteen oxide cells each, other k-points, a higher cutoff or HSE06 moved the value at 300 K by under 2%. Twice the atoms moved Al₂O₃'s by 2%, and SiO₂'s by −1 ± 8%. VASP's force constants, with our own sum, agreed within 3% in two cells.", "cautions": ["Some of these results are doubtful; see the notes after them."], "at_300_k_w_per_m_k": 1.06, "its_standard_error_over_the_cells": 0.02, "by_cell_at_300_k_w_per_m_k": {"1": 1.14, "2": 1.06, "3": 1.07, "4": 1.08, "5": 1.04, "6": 0.975}, "thermal_diffusivity_at_300_k_mm2_per_s": 0.522, "by_temperature_w_per_m_k": {"100 K": 0.479, "150 K": 0.698, "200 K": 0.857, "250 K": 0.973, "300 K": 1.06, "400 K": 1.17, "500 K": 1.24, "600 K": 1.29}, "notes_on_the_results": {"cautions": ["In cell 1, some interpolated modes away from Γ are imaginary, and are left out."]}}, "minimum_thermal_conductivity": {"method": "Cahill and Pohl's formula, for comparison, with the speeds of sound from Voigt's averages of VASP's r²SCAN+rVV10 elastic constants. For those a learned potential proposed how the ions follow a strain.", "known_error": "For about 75 oxides and nitrides, the value at 300 K was a median 1.0 times the measured one, and 0.7 to 1.6 for eight in ten. Such cells' Young's moduli average about a fifth under the measured ones, so the speeds are probably a tenth low.", "longitudinal_and_transverse_speeds_km_per_s": [6.63, 3.8], "at_300_k_w_per_m_k": 1.2, "at_high_temperature_w_per_m_k": 1.5}, "thermodynamics": {"method": "Our harmonic sums over the same r²SCAN+rVV10 modes of our DFT code, at constant volume.", "known_error": "They weren't checked against measurements. They leave out anharmonicity, expansion, the glass transition and the configurational entropy.", "heat_capacity_j_per_g_k": {"100 K": 0.253, "150 K": 0.414, "200 K": 0.553, "250 K": 0.668, "300 K": 0.763, "400 K": 0.902, "500 K": 0.993, "600 K": 1.05}, "vibrational_entropy_at_300_k_j_per_k_and_mole_of_atoms": 13.9, "zero_point_energy_mev_per_atom": 97.7}, "vibrations": {"method": "Our sums over the same harmonic r²SCAN+rVV10 modes and Allen–Feldman diffusivities of our DFT code, with the cells pooled. A participation ratio is 1 where all atoms share a mode's energy equally.", "known_error": "They weren't checked against measurements. In four cells of various glasses, VASP's wavenumbers agreed within about 5 cm⁻¹ (root mean square). So small a cell describes the lowest band poorly, and overstates a localised mode's participation ratio.", "columns": ["per cent of the modes", "their mean diffusivity in mm²/s", "per cent of the conductivity at 300 K", "their mean participation ratio at Γ", "per cent of the infrared intensity at Γ, by the Born charges of every cell"], "by_wavenumber_per_cm": {"0 to 100": [4.4, 1.004, 13.4, 0.44, 0.3], "100 to 200": [11.9, 0.725, 25.5, 0.5, 1.2], "200 to 300": [13.3, 0.613, 22.4, 0.48, 2.8], "300 to 400": [13.6, 0.487, 16.3, 0.48, 6.5], "400 to 500": [10.9, 0.373, 8.7, 0.46, 8.6], "500 to 600": [8.8, 0.331, 5.2, 0.38, 8.6], "600 to 700": [7.9, 0.321, 3.7, 0.33, 11.3], "700 to 800": [7.8, 0.263, 2.4, 0.3, 10.3], "800 to 900": [5.8, 0.186, 1.0, 0.17, 11.9], "900 to 1000": [3.4, 0.096, 0.2, 0.08, 6.9], "1000 to 1100": [6.3, 0.14, 0.4, 0.12, 17.3], "1100 to 1200": [5.1, 0.252, 0.5, 0.13, 12.8], "1200 to 1300": [0.8, 0.203, 0.1, 0.05, 1.5]}}, "dielectric_response": {"method": "Perturbation theory in r²SCAN+rVV10 by our DFT code, on a shifted 2×2×2 mesh, with the ions' part from the harmonic modes at Γ. One soft mode can dominate that part in a cell, so these are medians over every cell.", "known_error": "These weren't themselves checked against measurements. In 356 oxide cells both constants were a median 2% above those of a method in VASP, whose static constant erred by about 25% against measured oxides. That one was 1.6 to 1.8 times too high for five of nine films with much La or Zr, and only 0.4 to 0.6 of the four highest measured constants, those of Nb₂O₅, SrTa₂O₆, LaLuO₃ and a bismuth borate.", "electronic_dielectric_constant": 2.47, "static_dielectric_constant": 6.07, "mean_born_charges_e": {"Al": 2.73, "O": -1.7, "Si": 3.18}}, "run_times": ["r²SCAN+rVV10 relaxation, perturbation theory with a field and Allen–Feldman sums in our DFT code, 6 runs (96 to 104 atoms): 333 to 476 s each on 16 vCPUs (AMD EPYC)."]}